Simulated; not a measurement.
{"formula": "ZrIBr2", "space_group": "Ama2", "property": "effective masses", "method": {"name": "r²SCAN+rVV10 without spin–orbit coupling or phonons, as the bare bands' conductivity masses, averaged over each edge's carriers at 300 K", "program": "The DFT code and BoltzTraP2 26.3.1", "known_error": "Our tests don't cover masses that fail their checks, or that are from a gap under 0.1 eV."}, "notes": ["Carrier masses, by BoltzTraP2 on the DFT code's bands in r²SCAN+rVV10 without spin–orbit coupling, whose gap is 0.06 eV. They are averaged over the carriers in all of a band edge's valleys at 300 K, with one relaxation time. The figures in these notes are only a guide, and aren't given as values.", "The remaining notes are on the crystal's structure and ground state.", "The ground state's two gaps alone don't show whether spin–orbit coupling has inverted the bands.", "r²SCAN+rVV10 can choose the wrong magnetic order, or give one to a crystal that really has none."], "caution": "Some of these results are doubtful; see the notes after them.", "values": {"electron_mass_mₑ": null, "hole_mass_mₑ": null}, "structure": {"cell": {"a": 6.307, "b": 6.821, "c": 12.45}, "sites": [["Zr", "4a", 0, 0, 0], ["I", "4b", 0.25, 0.1854, 0.1665], ["Br", "4b", 0.25, 0.1621, 0.8464], ["Br", "4b", 0.25, 0.1796, 0.4911]], "relaxed_in": "r²SCAN+rVV10", "starting_structure": "a calculated one from the Open Quantum Materials Database"}, "ground_state": {"method": "r²SCAN+rVV10", "program": "dft", "energy_above_hull_meV_per_atom": 7, "magnetic_order": "antiferromagnetic"}, "notes_on_the_results": {"notes": ["Electrons: 0.83 mₑ along c, 1.44 along b and 2.45 along a, with a harmonic mean of 1.30. Their density-of-states mass, with all bands and valleys, is 1.53 mₑ. At the edge's own wavevector, the next band of its spin lies 0.06 eV higher. Among the states within 0.1 eV of the edge, that vertical distance falls to about 0.01 eV.", "Holes: 0.057 mₑ along a, 5.16 along c and 12.9 along b, with a harmonic mean of 0.17. Their density-of-states mass, with all bands and valleys, is 1.61 mₑ. At the edge's own wavevector, the next band of its spin lies 0.01 eV lower. Among the states within 0.1 eV of the edge, that vertical distance falls to zero.", "The magnetic cell is twice as large as the crystal's primitive cell. That folds the bands, so the next band can be the same one, brought from another wavevector.", "With a gap under 0.1 eV the masses are unsure, since a slight error in the levels could close it, or change a light mass greatly.", "The remaining notes are on the crystal's structure and ground state.", "In r²SCAN+rVV10, a gap as narrow as this crystal's is often half the real one, or less."]}, "run_times": {"this_property": ["r²SCAN+rVV10 single point with band energies, 7 runs (16 atoms, 192 k-points, spin-polarised): from 32 s (bands at 35 k-points) to 3.4 min (bands at 320 k-points) on 16 vCPUs, summing to 10 min.", "BoltzTraP2, band interpolation and Boltzmann transport (16 atoms, 16 bands, 732 irreducible k-points): 18 s on 4 vCPUs (AMD EPYC).", "Together these used 2.7 vCPU-hours."]}}